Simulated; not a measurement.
{"formula": "VCrPd", "space_group": "P4/nmm", "property": "altermagnetism and spin splitting", "method": {"name": "r²SCAN", "program": "dft", "known_error": "Its classing of a given order agreed with a second analysis for all 137 antiferromagnets in our tests, so it is as sure as the calculated order and structure."}, "notes": ["In the calculated order, spins are opposed in all of the Cr–Cr pairs at 2.55 Å and in all of the Cr–V pairs at 2.60 Å. The real crystal's pattern can be another.", "The remaining notes are on the crystal's structure and ground state.", "r²SCAN puts the magnetic metals Cr, Fe and Co too low in energy beside many of their compounds, so one that has been made can seem unstable, most of all where that element is among its competing phases.", "r²SCAN can give a metal moments that are too large, or that the real one lacks, and can choose the wrong order."], "structure": {"origin_choice": 2, "cell": {"a": 2.975, "c": 9.434}, "sites": [["V", "2c", 0.25, 0.25, 0.2392], ["Cr", "2c", 0.25, 0.25, 0.9232], ["Pd", "2c", 0.25, 0.25, 0.6034]], "relaxed_in": "r²SCAN", "starting_structure": "a calculated one from the Alexandria database"}, "values": {"is_altermagnet": false, "largest_spin_moment_within_a_sphere_μB": 2.31}, "ground_state": {"method": "r²SCAN", "program": "dft", "energy_above_hull_meV_per_atom": 66, "magnetic_order": "antiferromagnetic"}, "notes_on_the_results": {"notes": ["It isn't an altermagnet, since an inversion takes one spin's atoms to the other's, which makes the two spins' bands the same at every k-point. None of the orders that were searched is one."]}}